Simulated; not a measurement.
{"formula": "CaCu2O4", "space_group": "Pmna", "property": "infrared spectrum", "method": {"name": "r²SCAN, from the harmonic vibrations at Γ and the Born charges", "program": "dft", "known_error": "In our tests of r²SCAN on 200 measured infrared and Raman lines of 41 crystals, half of the frequencies were within 1.6% and nine in ten within 7%, soft ones worst, but no intensity was compared with a measurement."}, "notes": ["By symmetry, the optical modes are 4Ag + 5B1g + 4B2g + 5B3g, seen in Raman spectra alone; 7B1u + 6B2u + 4B3u, seen in infrared spectra alone; and 4Au, seen in neither.", "Only a few kinds of bond are examined in naming a mode's motion, so it may also stretch others.", "The lines are at their harmonic, transverse frequencies. Stability away from Γ wasn't calculated. Intensities are areas, averaged over directions and for a mole of the formula as it's written. A relative one has the largest as 100, and is null where symmetry forbids the line. Brackets give the direction of the field that is absorbed. Only the main shares of the kinetic energy are given.", "The remaining notes are on the crystal's structure and ground state.", "In our tests on oxides and fluorides of Cu or Ag that is beyond divalent, the gap in r²SCAN was typically 45 to 65% narrower than HSE06's, which may itself be too wide."], "caution": "Some of these results are doubtful; see the notes after them.", "structure": {"cell": {"a": 5.255, "b": 3.939, "c": 8.232}, "sites": [["Ca", "2a", 0, 0, 0], ["Cu", "4h", 0, 0.3242, 0.3596], ["O", "4f", 0.2681, 0.5, 0], ["O", "4g", 0.25, 0.0998, 0.25]], "relaxed_in": "r²SCAN", "starting_structure": "a calculated one from the Alexandria database"}, "values": {"infrared_active_lines": 17, "strongest_line_cm-1": 660, "its_intensity_km_per_mol": 786, "total_intensity_km_per_mol": 2778, "highest_polar_longitudinal_frequency_cm-1": 715, "lines": [{"frequency_cm-1": 105, "symmetry": "B1u (∥ c)", "relative_intensity": 0, "raman_active": false, "kinetic_energy": "Ca 40%, Cu 37%, O 23%"}, {"frequency_cm-1": 129, "symmetry": "B1g", "relative_intensity": null, "raman_active": true, "kinetic_energy": "Cu 53%, O 47%"}, {"frequency_cm-1": 149, "symmetry": "Au", "relative_intensity": null, "raman_active": false, "kinetic_energy": "Cu 39%, Ca 37%, O 24%"}, {"frequency_cm-1": 153, "symmetry": "B2u (∥ b)", "relative_intensity": 0, "raman_active": false, "kinetic_energy": "Cu 48%, O 34%, Ca 18%"}, {"frequency_cm-1": 164, "symmetry": "Ag", "relative_intensity": null, "raman_active": true, "kinetic_energy": "Cu 85%, O 15%"}, {"frequency_cm-1": 175, "symmetry": "B3g", "relative_intensity": null, "raman_active": true, "kinetic_energy": "Cu 98%"}, {"frequency_cm-1": 189, "symmetry": "B2u (∥ b)", "relative_intensity": 3, "raman_active": false, "kinetic_energy": "Ca 71%, Cu 23%"}, {"frequency_cm-1": 189, "symmetry": "B1u (∥ c)", "relative_intensity": 5, "raman_active": false, "kinetic_energy": "Ca 51%, Cu 42%"}, {"frequency_cm-1": 213, "symmetry": "B2u (∥ b)", "relative_intensity": 11, "raman_active": false, "kinetic_energy": "Ca 81%"}, {"frequency_cm-1": 217, "symmetry": "B1u (∥ c)", "relative_intensity": 7, "raman_active": false, "kinetic_energy": "Ca 78%, Cu 21%"}, {"frequency_cm-1": 228, "symmetry": "B2g", "relative_intensity": null, "raman_active": true, "kinetic_energy": "O 87%"}, {"frequency_cm-1": 241, "symmetry": "B3u (∥ a)", "relative_intensity": 29, "raman_active": false, "kinetic_energy": "Ca 67%, O 20%"}, {"frequency_cm-1": 260, "symmetry": "B1g", "relative_intensity": null, "raman_active": true, "kinetic_energy": "O 96%"}, {"frequency_cm-1": 261, "symmetry": "Au", "relative_intensity": null, "raman_active": false, "kinetic_energy": "Ca 62%, O 20%, Cu 19%"}, {"frequency_cm-1": 284, "symmetry": "B3u (∥ a)", "relative_intensity": 3, "raman_active": false, "kinetic_energy": "O 84%, Ca 16%"}, {"frequency_cm-1": 285, "symmetry": "B3g", "relative_intensity": null, "raman_active": true, "kinetic_energy": "Cu 75%, O 25%"}, {"frequency_cm-1": 306, "symmetry": "Ag", "relative_intensity": null, "raman_active": true, "kinetic_energy": "Cu 75%, O 25%"}, {"frequency_cm-1": 311, "symmetry": "B1u (∥ c)", "relative_intensity": 0, "raman_active": false, "kinetic_energy": "O 77%"}, {"frequency_cm-1": 327, "symmetry": "B2g", "relative_intensity": null, "raman_active": true, "kinetic_energy": "Cu 65%, O 35%"}, {"frequency_cm-1": 342, "symmetry": "B2u (∥ b)", "relative_intensity": 30, "raman_active": false, "kinetic_energy": "O 66%, Cu 22%"}, {"frequency_cm-1": 346, "symmetry": "B1g", "relative_intensity": null, "raman_active": true, "kinetic_energy": "O 78%, Cu 22%"}, {"frequency_cm-1": 417, "symmetry": "B1u (∥ c)", "relative_intensity": 30, "raman_active": false, "kinetic_energy": "O 88%"}, {"frequency_cm-1": 426, "symmetry": "B2g", "relative_intensity": null, "raman_active": true, "kinetic_energy": "O 95%"}, {"frequency_cm-1": 428, "symmetry": "B3g", "relative_intensity": null, "raman_active": true, "kinetic_energy": "O 94%"}, {"frequency_cm-1": 449, "symmetry": "Au", "relative_intensity": null, "raman_active": false, "kinetic_energy": "O 91%"}, {"frequency_cm-1": 510, "symmetry": "B2u (∥ b)", "relative_intensity": 8, "raman_active": false, "kinetic_energy": "O 86%"}, {"frequency_cm-1": 528, "symmetry": "Ag", "relative_intensity": null, "raman_active": true, "kinetic_energy": "O 74%, Cu 26%"}, {"frequency_cm-1": 557, "symmetry": "B1g", "relative_intensity": null, "raman_active": true, "kinetic_energy": "O 100%", "motion": "stretches Cu–O"}, {"frequency_cm-1": 559, "symmetry": "B3u (∥ a)", "relative_intensity": 2, "raman_active": false, "kinetic_energy": "O 97%", "motion": "stretches Cu–O"}, {"frequency_cm-1": 605, "symmetry": "B2g", "relative_intensity": null, "raman_active": true, "kinetic_energy": "O 83%, Cu 17%", "motion": "stretches Cu–O"}, {"frequency_cm-1": 618, "symmetry": "Au", "relative_intensity": null, "raman_active": false, "kinetic_energy": "O 65%, Cu 35%", "motion": "stretches Cu–O"}, {"frequency_cm-1": 627, "symmetry": "B1u (∥ c)", "relative_intensity": 23, "raman_active": false, "kinetic_energy": "O 91%", "motion": "stretches Cu–O"}, {"frequency_cm-1": 644, "symmetry": "B1g", "relative_intensity": null, "raman_active": true, "kinetic_energy": "O 80%, Cu 20%", "motion": "stretches Cu–O"}, {"frequency_cm-1": 648, "symmetry": "B3g", "relative_intensity": null, "raman_active": true, "kinetic_energy": "O 99%", "motion": "stretches Cu–O"}, {"frequency_cm-1": 660, "symmetry": "B3u (∥ a)", "relative_intensity": 100, "raman_active": false, "kinetic_energy": "O 71%, Cu 29%", "motion": "stretches Cu–O"}, {"frequency_cm-1": 663, "symmetry": "Ag", "relative_intensity": null, "raman_active": true, "kinetic_energy": "O 85%", "motion": "stretches Cu–O"}, {"frequency_cm-1": 669, "symmetry": "B2u (∥ b)", "relative_intensity": 14, "raman_active": false, "kinetic_energy": "O 74%, Cu 25%", "motion": "stretches Cu–O"}, {"frequency_cm-1": 669, "symmetry": "B1u (∥ c)", "relative_intensity": 86, "raman_active": false, "kinetic_energy": "O 84%, Cu 16%", "motion": "stretches Cu–O"}, {"frequency_cm-1": 708, "symmetry": "B3g", "relative_intensity": null, "raman_active": true, "kinetic_energy": "O 80%, Cu 20%", "motion": "stretches Cu–O"}]}, "ground_state": {"method": "r²SCAN", "program": "dft", "energy_above_hull_meV_per_atom": 47, "magnetic_order": "none"}, "notes_on_the_results": {"notes": ["The second strongest line, at 669 cm⁻¹, is 86% as strong as the strongest, so a small error could make them change places.", "The Born charges, as means over directions and each element's atoms, are 2.61 for Ca, 1.67 for Cu and −1.48 for O. A line's dipole needn't follow from the mean Born charges, since their principal values run from 1.78 to 3.07 for Ca, from 0.45 to 2.74 for Cu and from −2.55 to −0.92 for O.", "The remaining notes are on the crystal's structure and ground state.", "The crystal lies 47 meV per atom above another structure of this formula, one from the Materials Project in space group I4_1/a."]}, "run_times": {"this_property": ["r²SCAN DFPT Γ-point phonons, permittivity and Born charges with their ground state (14 atoms, 120 k-points, further k-points of its own for the field's response): 42 s on 16 vCPUs (AMD EPYC)."]}}